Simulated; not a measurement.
{"formula": "In2S3", "space_group": "Fddd", "property": "effective masses", "method": {"name": "r²SCAN without spin–orbit coupling or phonons, as the bare bands' conductivity masses, averaged over each edge's carriers at 300 K", "program": "The DFT code and BoltzTraP2 26.3.1", "known_error": "In our tests against HSE06 with spin–orbit coupling, r²SCAN's mean masses were 8% off for the electrons of 12 semiconductors and 13% off for the holes of nine, which were mostly too light."}, "notes": ["A carrier's mass is the harmonic mean over directions.", "The distance to the next band is the least at one k-point, among the states within 0.1 eV of the edge.", "Coordinates of k are in the reciprocal axes of the conventional cell.", "The remaining notes are on the crystal's structure and ground state.", "The gap in r²SCAN is typically 20 to 30% too narrow, by our tests."], "structure": {"origin_choice": 2, "cell": {"a": 7.536, "b": 10.772, "c": 22.737}, "sites": [["In", "16g", 0.125, 0.125, 0.0464], ["In", "16g", 0.125, 0.125, 0.3747], ["S", "16e", 0.3744, 0.125, 0.125], ["S", "32h", 0.1191, 0.3634, 0.2052]], "relaxed_in": "r²SCAN", "starting_structure": "a calculated one from the Open Quantum Materials Database"}, "values": {"electron_mass_mₑ": 0.63, "electron_masses_by_direction_mₑ": {"along a": 0.43, "along b": 0.47, "along c": 3.1}, "electron_density_of_states_mass_mₑ": 1.4, "effective_density_of_conduction_states_at_300_K_per_cm3": 4.3e+19, "conduction_bottom_at": "zone-boundary point k = (0, 1, 0)", "distance_to_the_next_conduction_band_eV": 0.0, "hole_mass_mₑ": 1.3, "hole_masses_by_direction_mₑ": {"along a": 0.78, "along b": 1.8, "along c": 2.4}, "hole_density_of_states_mass_mₑ": 2.9, "effective_density_of_valence_states_at_300_K_per_cm3": 1.2e+20, "valence_top_at": "Γ", "distance_to_the_next_valence_band_eV": 0.0}, "ground_state": {"method": "r²SCAN", "program": "dft", "energy_above_hull_meV_per_atom": 34, "magnetic_order": "none"}, "notes_on_the_results": {"notes": ["Two bands meet at the conduction bottom, to within 5 meV.", "The remaining notes are on the crystal's structure and ground state.", "The crystal lies 34 meV per atom above another structure of this formula, a measured one (COD 4000813) in space group I4_1/amd."]}, "run_times": {"this_property": ["r²SCAN single point with band energies, 6 runs (20 atoms, 25 k-points): from 9 s (bands at 30 k-points) to 40 s (bands at 320 k-points) on 16 vCPUs (AMD EPYC), summing to 2.4 min.", "r²SCAN single point with band energies (20 atoms, 25 k-points, bands at 1 k-point): 18 s on 4 vCPUs (AMD EPYC).", "BoltzTraP2, band interpolation and Boltzmann transport (20 atoms, 10 bands, 692 irreducible k-points): 18 s on 4 vCPUs (AMD EPYC).", "Together these used 40 vCPU-minutes."]}}